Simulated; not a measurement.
{"formula": "Al4SiC4", "space_group": "P6_3mc", "property": "a calculation that gave no result", "of": {"calculation": "a search for hops in a learned potential", "settings": {"ion": "Al", "by": "interstitial"}}, "method": {"name": "a search for hops in a learned potential, for the crystal as relaxed in r²SCAN", "program": "UPET 0.3.1, and the DFT code"}, "notes": ["The remaining notes are on the crystal's structure and ground state.", "The gap in r²SCAN is typically 20 to 30% too narrow, by our tests."], "caution": "The crystal's structure or ground state is in some doubt; see the notes after the results.", "structure": {"cell": {"a": 3.276, "c": 21.689}, "sites": [["Al", "2a", 0, 0, 0], ["Al", "2b", "1/3", "2/3", 0.0849], ["Al", "2b", "1/3", "2/3", 0.3035], ["Al", "2b", "1/3", "2/3", 0.8956], ["Si", "2a", 0, 0, 0.1858], ["C", "2a", 0, 0, 0.1], ["C", "2a", 0, 0, 0.3488], ["C", "2b", "1/3", "2/3", 0.2132], ["C", "2b", "1/3", "2/3", 0.9836]], "relaxed_in": "r²SCAN", "starting_structure": "a measured one from the Crystallography Open Database"}, "ground_state": {"method": "r²SCAN", "program": "dft", "energy_above_hull_meV_per_atom": 51, "magnetic_order": "none"}, "notes_on_the_results": {"notes": ["No barrier is given for interstitial Al, since the search in the learned potential failed to reach the saddle of a hop that may decide the barrier, and a second search, in PET-OMat, gave no sound path either. So DFT had no sound path to calculate. The search ran in the learned potential PET-MAD, in a supercell of 126 atoms that repeats every 8.7 Å, with the crystal's lattice held. The interstitial and its saddles were then relaxed again in a cell of 252 atoms (8.7 Å), whose energies are given. The potential has no notion of charge. The interstitial can rest in several forms. Form A is a pair of Al atoms 2.41 Å apart that share one Al1 site. Form B, which is 0.06 eV higher, is at (0.33, 0.67, 0.45), with 3 C at 1.92 Å and 6 Al at 2.43 Å. Form C, which is 0.19 eV higher, is at (0.67, 0.33, 0.14), with 3 C at 1.97 Å and 3 Si at 2.34 Å. Energies are counted from the interstitial's lowest form. The interstitial's lowest hops are one from form A to form A, in which 2 atoms move together, by 0.86 and 0.86 Å, with its saddle at 0.15 eV; one from form B to form B, in which 2 atoms move together, by 2.19 and 2.19 Å, at 0.83 eV; one from form A to form A, of 2.67 Å along a, at 0.90 eV; one from form B to form B, in which 2 atoms move together, by 2.22 and 2.22 Å, at 1.24 eV; one from form A to form B, in which 3 atoms move together, by 2.25, 2.19 and 1.77 Å, at 1.29 eV. Of 40 candidate hops, 19 were followed to a saddle, and 12 of those proved to be several hops in a row. As the potential relaxes them, without DFT, the hops that it followed to a saddle cross the crystal in the ab plane at 0.83 eV, which is at best an upper limit. That figure doesn't count as a value. Halfway along, and roughly relaxed by the potential in the smaller cell, one hop whose saddle wasn't reached lies at 0.84 eV. The search broke down there, so that is no result. Its band had its highest image at 70.40 eV when given up, which is no result either. The search was then repeated with PET-OMat as the potential. As the potential relaxes them, without DFT, the hops that it followed to a saddle cross the crystal in the ab plane at 0.83 eV, which is at best an upper limit. That figure doesn't count as a value. Halfway along, and roughly relaxed by the potential in the smaller cell, one hop whose saddle wasn't reached lies at 0.12 eV. The search broke down there, so that is no result. Every barrier, place, length and energy here, but the perfect crystal's, comes from structures that the learned potential relaxed and DFT didn't. Fixed settings of the search for hops, unless a run says otherwise: BFGS relaxes the defect's forms to 0.015 eV/Å or for 150 steps, whichever comes first. Each hop is first relaxed halfway along, in up to 5 of the roomiest ways past the atoms in between. Only hops that may bear on a barrier, and a few more, get a band, by one of those ways. Another way gets one only if its middle lies below that band's top, so a lower way can be missed. A band starts with 5 to 9 images between its ends, and has springs of 1 eV/Å² and the improved tangent. FIRE moves it to 0.3 eV/Å or for 25 steps, and then, with its top image climbing and looser limits for the others, to 0.04 eV/Å or for 80 steps. A band that passes a resting place is split there. A top image that hasn't settled is then moved on its own, by BFGS. A hop is given up if its ends relax to other places, if over 0.12 eV/Å is left on its top image, or if an atom jumps over 2.2 Å between images. In a larger cell BFGS relaxes each form and saddle to 0.01 eV/Å or for 110 steps, with a saddle kept from moving along its band. Any band still running 120 minutes into the search is stopped, and so is any relaxation at 180 minutes. Within one search, any second potential only recalculates the energies, with no atom moved, and its figures aren't given here.", "The remaining notes are on the crystal's structure and ground state.", "Learned potentials relaxed some other structures of this formula and put them higher, and DFT didn't calculate them, so one may still be lower."]}, "run_times": {"this_calculation": ["The learned potential PET-MAD, relaxations and nudged elastic bands for an interstitial's hops, then single points of the smaller cell in PET-OMat (127 atoms, at least 19 paths, minima and saddles relaxed again with 253 atoms): 2.2 h on 16 vCPUs (AMD EPYC).", "The learned potential PET-OMat, relaxations and nudged elastic bands for an interstitial's hops, then single points of the smaller cell in PET-MAD (127 atoms, at least 22 paths, minima and saddles relaxed again with 253 atoms): 1.7 h on 16 vCPUs (Intel Xeon).", "Together these used 61 vCPU-hours."]}}